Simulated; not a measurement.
{"formula": "C24H14O4", "space_group": "P-1", "property": "refractive index and optical absorption", "method": {"name": "r²SCAN+rVV10 by independent particles, moved to HSE06's gap, without excitons, local fields, phonons or spin–orbit coupling", "program": "dft", "known_error": "In our tests on three crystals of molecules or rare-gas atoms the refractive index was 6 to 9% too high, partly because their relaxed cells are denser than the measured ones."}, "notes": ["Local fields, which are strong in a molecule or a molecular ion, would lower the index most along its bonds, and can halve the birefringence, though they hardly changed a carbonate's.", "The onsets rest on HSE06's gap, which is too narrow in such crystals, and leave out excitons, which lower a real edge and so take back much of that error, or reverse it. In our two tests, that gap lay 0.3 and 0.4 eV above the measured edge of absorption.", "Coordinates of k are in the reciprocal axes of the conventional cell.", "The remaining notes are on the crystal's structure and ground state.", "In a crystal of molecules, the gap in r²SCAN+rVV10 was typically 35 to 45% narrower than by G₀W₀ in our tests."], "structure": {"cell": {"a": 7.331, "b": 7.802, "c": 8.336, "alpha": 82.92, "beta": 76.87, "gamma": 59.92}, "sites": [["C", "2i", 0.0502, 0.3172, 0.446], ["C", "2i", 0.1398, 0.515, 0.5815], ["C", "2i", 0.1881, 0.3322, 0.5264], ["C", "2i", 0.2144, 0.6417, 0.1239], ["C", "2i", 0.224, 0.7971, 0.1798], ["C", "2i", 0.2401, 0.477, 0.8634], ["C", "2i", 0.2399, 0.6267, 0.9551], ["C", "2i", 0.2619, 0.9318, 0.0696], ["C", "2i", 0.2729, 0.7638, 0.8458], ["C", "2i", 0.2842, 0.5248, 0.678], ["C", "2i", 0.2862, 0.9174, 0.9009], ["C", "2i", 0.2839, 0.7208, 0.6762], ["H", "2i", 0.0914, 0.1725, 0.407], ["H", "2i", 0.1861, 0.5366, 0.2086], ["H", "2i", 0.2021, 0.8148, 0.311], ["H", "2i", 0.2702, 0.0512, 0.1158], ["H", "2i", 0.335, 0.2002, 0.5463], ["H", "2i", 0.3096, 0.0249, 0.8167], ["H", "2i", 0.451, 0.4111, 0.6315], ["O", "2i", 0.2171, 0.3371, 0.9199], ["O", "2i", 0.2913, 0.8236, 0.555]], "relaxed_in": "r²SCAN+rVV10", "starting_structure": "a measured one from the Crystallography Open Database"}, "values": {"refractive_index_at_long_wavelengths": 1.85, "electronic_permittivity": 3.41, "refractive_index_at_589_nm": 1.91, "refractive_index_at_589_nm_by_polarisation": {"nearly perpendicular to the bc plane": 1.64, "at 46° from c": 1.98, "at 39° from b": 2.08}, "birefringence_at_long_wavelengths": 0.391, "birefringence_at_589_nm": 0.448, "abbe_number": 18, "onset_of_direct_absorption_at_1_per_μm_eV": 3.83, "onset_above_band_gap_eV": 0.35, "onset_of_direct_absorption_at_10_per_μm_eV": 4.33, "direct_absorption_at_589_nm_per_μm": 0, "efficiency_of_an_ideal_solar_cell_0.5_μm_thick_by_direct_absorption_percent": 0.5}, "ground_state": {"method": "r²SCAN+rVV10", "program": "dft", "energy_above_hull_meV_per_atom": 229, "magnetic_order": "none"}, "notes_on_the_results": {"notes": ["Every transition is moved up by 1.04 eV, which makes the least direct gap 3.54 eV, as in HSE06. The band gap in HSE06 is 3.47 eV, and without phonons nothing is absorbed between the two.", "The transition across r²SCAN+rVV10's least direct gap, at a point near k = (0.03, 0.39, −0.4), is forbidden or nearly so: its Kane energy 2|p|²/m is under 0.01 eV. The first transition at that point whose mean Kane energy is 1 eV or more lies 1.43 eV higher.", "Some polarisation reaches 1 per μm at 3.56 eV, and each has done so by 4.15 eV. But they don't all reach it at once until 4.32 eV.", "Up to 11 eV, the mean ε₂, smoothed by 0.1 eV, has peaks of 5.5 at 5.5 eV, 3.1 at 6.4 eV and 1.7 at 7.8 eV.", "The remaining notes are on the crystal's structure and ground state.", "Its volume ends 7% smaller than in the measured structure from which it began. The calculation leaves out thermal and zero-point expansion."]}, "run_times": {"this_property": ["HSE06 single point with band energies (42 atoms, 36 k-points, bands at 8 k-points): 21 s on 32 vCPUs (Intel Xeon).", "r²SCAN+rVV10 single point with independent-particle optics (42 atoms, 48 k-points, 167 bands, k·p interpolation between the k-points): 41 s on 16 vCPUs (Intel Xeon).", "r²SCAN+rVV10 single point with independent-particle optics (42 atoms, 48 k-points, 1 k-point for the optics, 55 empty bands): 30 s on 16 vCPUs (Intel Xeon).", "Together these used 30 vCPU-minutes."]}}